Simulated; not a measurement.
{"material": "amorphous Ta₂O₅", "defect": "Co in place of Ta", "method": "These results are calculated by density functional theory, in the hybrid HSE06 unless a key names another functional. The film is modelled by 6 periodic cells, with no surface, which were chosen from 8 for a low energy and a wide gap. First the learned potential PET-MAD-S 1.6 quenched them from the melt at about 70 K/ps, with springs to keep hot anions from pairing. r²SCAN then aged each by keeping whichever of over 100 local disturbances lowered it, and r²SCAN+rVV10 relaxed it to zero stress. Plain r²SCAN then relaxed its atoms once more. Each site is a random Ta atom of a cell. The film only relaxes about the defect, and isn't melted or annealed with it, so an impurity that was there during growth may be bonded otherwise. Our plane-wave PAW DFT code relaxed each charge at fixed volume and spin, first in r²SCAN (500 eV) from distorted starts and from the neighbouring charges' structures, and then in HSE06 (450 eV) from the best of those, at Γ. Spin–orbit coupling and zero-point motion are left out. Charged cells have Kumagai and Oba's correction, and vertical levels that of Gake et al., both in our own code, with the film's dielectric constants from perturbation theory in r²SCAN, at Γ in one to three of its cells.", "known_error": "In our tests, mostly on vacancies, H and main-group guests in oxides and nitrides, a site's thermodynamic level in HSE06 moved by 0.05 eV in VASP at the same structures (root mean square), by 0.2 in a cell four times as large, and by 0.2 with 60% more starts, which moved a mean of six sites by 0.1. Most hardly moved, and a few by 1 eV or more. Those starts moved HSE06's vertical levels by 0.4 eV, and formation energies in both HSE06 and r²SCAN by 0.2, apart from two sites in Si₃N₄. Where we compared them, HSE06's gaps of such cells lay from about 1.5 eV under measured ones (SiO₂ and AlN) to about 1 over (Nb₂O₅), so whether a level near an edge is in a real film's gap isn't settled.", "check_against_measurements": "In HSE06, eleven vertical levels in amorphous oxides were 0.9 eV from measured absorption, photoemission and detrapping energies (root mean square), which misses our bar of 0.6, though an absorption also has the attraction that these leave out. The error in a change was 1.2 eV, against 2.1 for predicting none. HSE06's thermodynamic levels in two silicate glasses failed against redox potentials in melts: under 80% of pairs were in order, and changes were worse than predicting none. A melt compensates each charge and these cells don't, and the errors follow the defect's charge, by about 1 eV for each unit.", "definitions": "A level is the Fermi level at which two relaxed charges are equal in energy, whatever barrier lies between them. A vertical level keeps the atoms of its first charge, and has no attraction between electron and hole. Each method's edges are its own highest filled and lowest empty levels of the same cell with nothing added. They can be tail states, and they and the film's own traps can lie on the miscoordinated atoms that a fast quench leaves. U is the level at which a charge gains an electron less that at which it loses one. It is given only at sites where every carrier is on or beside the defect, and the spin on the Co changes in both steps with no bond between anions made or broken, so its mean needn't be the difference of the mean levels. A carrier counts as spread if under about half of it lies in a sphere of 15 atoms' volume. So small a cell can't hold a shallow, hydrogen-like state. A state with no unpaired electron is spin-restricted. Each method has its own state of each charge, which is the lowest that it found, except that one with a spread carrier has to be 0.7 eV lower to count, and one with a carrier trapped elsewhere 0.5 eV. Charges that weren't tried can be lower, as the film itself can trap further carriers. A bond is any contact within 0.45 Å of the covalent radii's sum that no third atom bridges at over 80°. Formation energies have the Fermi level at the method's own valence edge, and exchange atoms with fcc Co and bcc Ta. They leave out what the glass itself gained, where undoing the defect shows a gain. If the Co held all the change, its formal valence would be the charge plus 5. An atom's spin or share is that in its Voronoi cell.", "charges_tried": ["0", "−1", "−2", "−3", "−4"], "site": "5 of 6", "place_angstrom": [8.11, 0.46, 7.83], "bonds_of_the_Ta_that_was_there_in_r2scan": "O at 1.89, O at 1.89, O at 1.91, O at 1.93, O at 2.06, O at 2.23 Å", "the_host_cells_atoms_by_number_of_bonds_in_r2scan": {"O": {"2": 46, "3": 28, "4": 1}, "Ta": {"5": 4, "6": 22, "7": 4}}, "structure_before_relaxing_made_from_the_r2scan_host": {"lattice_angstrom": [[11.188, -0.169, 0.145], [-0.169, 11.082, -0.002], [0.145, -0.003, 11.201]], "positions_angstrom": {"O1": [6.1, 0.51, 3.44], "O2": [3.11, 2.19, 7.35], "O3": [4.38, 4.87, 0.02], "O4": [6.13, 5.09, 5.58], "O5": [0.82, 10.47, 2.0], "O6": [4.6, 9.61, 4.82], "O7": [9.09, 10.78, 1.97], "O8": [0.57, 0.98, 8.39], "O9": [0.73, 4.13, 7.54], "O10": [9.71, 7.68, 3.4], "O11": [3.5, 2.63, 1.59], "O12": [9.59, 8.35, 9.29], "O13": [4.01, 9.97, 1.25], "O14": [8.76, 10.92, 9.41], "O15": [4.6, 9.09, 10.07], "O16": [3.33, 5.51, 2.93], "O17": [3.1, 0.1, 9.02], "O18": [5.71, 1.5, 1.23], "O19": [4.59, 2.23, 10.13], "O20": [6.05, 4.83, 8.09], "O21": [6.39, 0.8, 9.21], "O22": [9.71, 0.14, 6.88], "O23": [9.81, 6.3, 5.38], "O24": [10.11, 3.0, 6.06], "O25": [3.86, 6.84, 5.2], "O26": [0.37, 4.98, 4.87], "O27": [10.15, 3.55, 3.37], "O28": [6.95, 10.17, 12.5], "O29": [2.79, 3.98, 9.33], "O30": [-0.03, 6.55, 7.56], "O31": [8.14, 2.35, 8.05], "O32": [9.14, 8.61, 0.85], "O33": [0.93, 9.66, 8.52], "O34": [7.57, 3.11, 5.21], "O35": [7.09, 9.66, 7.77], "O36": [0.01, 6.6, 10.35], "O37": [0.49, 1.55, 3.14], "O38": [0.89, 6.17, 2.88], "O39": [8.79, 1.08, 3.94], "O40": [1.52, 7.44, 5.15], "O41": [5.89, 5.18, 2.36], "O42": [2.36, 9.25, 3.44], "O43": [8.45, 7.59, 7.0], "O44": [1.82, 1.86, 10.88], "O45": [2.09, 7.64, 9.39], "O46": [1.74, 10.23, 5.74], "O47": [2.69, 7.3, 1.06], "O48": [7.92, 6.28, 9.79], "O49": [4.79, 10.83, 7.16], "O50": [7.19, 0.45, 6.14], "O51": [6.9, 3.79, 10.48], "O52": [0.43, 8.21, 1.3], "O53": [1.65, 4.66, 0.56], "O54": [2.71, 4.32, 5.5], "O55": [5.72, 6.98, 11.16], "O56": [10.16, 5.57, 1.59], "O57": [7.99, 1.14, 0.3], "O58": [3.09, 0.8, 3.71], "O59": [7.5, 2.82, 2.52], "O60": [0.53, 1.07, 5.44], "O61": [8.24, 5.35, 3.58], "O62": [7.25, 9.03, 10.39], "O63": [5.06, 3.07, 3.88], "O64": [3.33, 8.65, 7.23], "O65": [7.87, 9.23, 5.02], "O66": [10.68, -0.37, -0.19], "O67": [5.18, 7.85, 2.11], "O68": [5.91, 7.12, 8.54], "O69": [3.61, 5.64, 7.52], "O70": [5.64, 2.48, 7.24], "O71": [10.62, 9.77, 4.23], "O72": [2.04, 9.85, 10.88], "O73": [10.64, 8.9, 6.71], "O74": [8.71, 4.79, 7.34], "O75": [5.92, 7.94, 6.22], "Ta76": [8.67, 10.23, 11.2], "Ta77": [4.54, 1.67, 2.87], "Ta78": [6.48, 2.0, 10.72], "Ta79": [6.83, 4.14, 3.71], "Ta80": [2.9, 3.38, -0.1], "Ta81": [3.0, 8.69, 5.35], "Ta82": [2.57, 3.99, 7.44], "Ta83": [1.21, 0.3, 10.06], "Ta84": [7.77, 7.99, 8.67], "Ta85": [10.18, 5.46, 3.55], "Ta86": [0.65, 6.26, 0.85], "Ta87": [3.06, 9.19, 9.05], "Ta88": [5.53, 8.94, 0.55], "Ta89": [11.35, 10.69, 7.07], "Ta90": [5.21, 6.3, 6.72], "Ta91": [6.24, 5.57, 9.9], "Ta92": [4.51, 6.12, 1.58], "Ta93": [7.18, 3.6, 6.96], "Ta94": [10.26, 9.18, 2.29], "Ta95": [4.57, 1.22, 8.19], "Ta96": [10.3, 2.02, 4.45], "Ta97": [7.61, 0.88, 2.38], "Ta98": [10.47, 4.8, 6.7], "Ta99": [0.14, 7.77, 8.89], "Ta100": [9.44, 8.26, 5.37], "Ta101": [1.36, 0.01, 3.9], "Ta102": [2.2, 5.79, 4.43], "Ta103": [6.16, 9.85, 5.91], "Ta104": [2.3, 9.15, 1.49], "Co105": [8.11, 0.46, 7.83]}}, "gap_in_hse06_ev": 4.89, "gap_in_r2scan_ev": 3.77, "levels": [{"charges": "0/−1", "above_valence_edge_in_hse06_ev": 1.02, "below_conduction_edge_in_hse06_ev": 3.87, "above_valence_edge_in_r2scan_ev": 0.64, "notes_on_hse06": ["Here the spin changes on the atoms beside the Co, and hardly on the Co itself."]}, {"charges": "−1/−2", "above_valence_edge_in_hse06_ev": 1.48, "below_conduction_edge_in_hse06_ev": 3.41, "above_valence_edge_in_r2scan_ev": 1.35}, {"charges": "−2/−3", "above_valence_edge_in_hse06_ev": 2.38, "below_conduction_edge_in_hse06_ev": 2.51, "above_valence_edge_in_r2scan_ev": 1.99}, {"charges": "−3/−4", "above_valence_edge_in_hse06_ev": 4.91, "below_conduction_edge_in_hse06_ev": -0.02, "above_valence_edge_in_r2scan_ev": 3.7, "notes_on_hse06": ["Here it lies above the conduction edge, so charge −4 is at best metastable."]}], "vertical_levels": [{"from_charge": "0", "to_charge": "−1", "above_valence_edge_in_hse06_ev": 1.94, "below_conduction_edge_in_hse06_ev": 2.94}, {"from_charge": "−1", "to_charge": "0", "above_valence_edge_in_hse06_ev": -0.01, "below_conduction_edge_in_hse06_ev": 4.89, "notes_on_hse06": ["Here it lies within the valence band."]}, {"from_charge": "−1", "to_charge": "−2", "above_valence_edge_in_hse06_ev": 2.5, "below_conduction_edge_in_hse06_ev": 2.39}, {"from_charge": "−2", "to_charge": "−3", "above_valence_edge_in_hse06_ev": 3.54, "below_conduction_edge_in_hse06_ev": 1.35}, {"from_charge": "−3", "to_charge": "−2", "above_valence_edge_in_hse06_ev": 1.28, "below_conduction_edge_in_hse06_ev": 3.61}, {"from_charge": "−4", "to_charge": "−3", "above_valence_edge_in_hse06_ev": 3.59, "below_conduction_edge_in_hse06_ev": 1.3}], "u_by_charge_in_hse06_ev": {"−2": 0.9, "−3": 2.53}, "states_in_hse06": [{"charge": "0", "unpaired_electrons": 2, "carriers": "on or beside the defect", "lowest_of_the_charges_tried_at_fermi_levels": "below 1.02 eV", "formation_energy_in_r2scan_ev": 8.76, "bonds_of_the_added_Co": "O at 1.79, O at 1.79, O at 1.82, O at 1.82, O at 1.85, O at 1.93 Å", "atoms_with_most_spin": [{"atom": "Co105", "spin": 0.98}, {"atom": "O50", "spin": 0.81, "from_the_added_atom_angstrom": 1.8, "bonds": "Co at 1.79, Ta at 2.21 Å"}], "other_minima": [{"uncorrected_energy_over_this_in_hse06_ev": 0.05, "unpaired_electrons": 4}, {"uncorrected_energy_over_this_in_hse06_ev": 0.14, "unpaired_electrons": 2}, {"uncorrected_energy_over_this_in_hse06_ev": 0.33, "unpaired_electrons": 4}, {"uncorrected_energy_over_this_in_hse06_ev": 0.79, "unpaired_electrons": 0}], "unpaired_electrons_tried_in_either_method": [0, 2, 4], "starts": {"HSE06": 10, "r²SCAN": 27}, "largest_force_ev_per_angstrom": 0.022, "relaxed_positions_of_atoms_that_moved_over_0.15_angstrom": {"O1": [6.67, -0.08, 4.03], "O2": [3.51, 2.27, 6.89], "O3": [4.05, 4.83, 0.08], "O4": [5.86, 5.42, 5.06], "O6": [4.51, 9.46, 4.7], "O8": [0.69, 1.08, 8.4], "O9": [0.95, 4.19, 7.45], "O11": [3.24, 2.83, 1.75], "O12": [9.73, 8.42, 9.27], "O13": [3.93, 9.78, 1.26], "O14": [8.41, 10.41, 9.35], "O16": [3.39, 5.65, 3.01], "O17": [3.39, 0.17, 8.85], "O18": [5.57, 1.1, 2.04], "O19": [4.87, 2.21, 10.67], "O20": [6.55, 5.06, 7.63], "O21": [6.3, 0.51, 9.04], "O22": [9.58, 0.16, 7.25], "O23": [9.72, 6.17, 5.43], "O25": [3.71, 6.92, 5.41], "O28": [6.85, 10.07, 12.57], "O29": [2.95, 3.47, 9.2], "O31": [8.23, 2.03, 8.77], "O34": [7.48, 3.55, 5.5], "O35": [7.1, 9.88, 7.4], "O36": [0.12, 6.73, 10.33], "O39": [8.89, 1.1, 4.07], "O41": [5.86, 4.91, 2.19], "O44": [1.83, 1.71, 10.98], "O45": [2.15, 7.63, 9.15], "O48": [8.11, 6.59, 9.65], "O49": [5.08, 11.18, 6.51], "O50": [7.43, 1.3, 6.61], "O51": [6.94, 4.02, 10.16], "O53": [1.46, 4.55, 0.33], "O55": [5.66, 6.8, 11.04], "O57": [7.61, 1.12, 0.27], "O58": [3.04, 0.73, 3.84], "O59": [7.45, 2.67, 2.77], "O60": [0.37, 1.04, 5.47], "O62": [7.16, 8.87, 10.54], "O63": [5.1, 3.03, 4.1], "O64": [3.46, 8.94, 7.22], "O65": [8.07, 9.22, 4.98], "O66": [10.44, -0.16, -0.27], "O67": [5.27, 7.67, 2.06], "O68": [6.07, 7.33, 8.35], "O69": [3.95, 5.47, 7.6], "O70": [5.85, 2.72, 8.14], "O74": [9.06, 4.5, 7.84], "O75": [6.07, 7.99, 5.9], "Ta76": [8.46, 10.24, 11.3], "Ta77": [4.23, 1.89, 2.98], "Ta78": [6.64, 2.12, 10.21], "Ta82": [2.82, 3.98, 7.35], "Ta83": [1.05, 0.29, 10.1], "Ta84": [7.9, 8.44, 8.63], "Ta89": [11.18, 10.79, 7.15], "Ta90": [5.35, 6.38, 6.5], "Ta91": [6.51, 5.84, 9.58], "Ta92": [4.52, 5.97, 1.54], "Ta93": [7.58, 3.4, 7.32], "Ta95": [4.68, 1.14, 7.87], "Ta97": [7.49, 0.77, 2.59], "Ta103": [6.23, 9.83, 5.52], "Co105": [7.95, 0.39, 8.05]}}, {"charge": "−1", "unpaired_electrons": 1, "carriers": "on or beside the defect", "lowest_of_the_charges_tried_at_fermi_levels": "above 1.02 eV and below 1.48 eV", "formation_energy_in_r2scan_ev": 9.4, "correction_included_in_hse06_ev": 0.11, "bonds_of_the_added_Co": "O at 1.77, O at 1.78, O at 1.86, O at 1.88, O at 1.90, O at 1.91 Å", "atoms_with_most_spin": [{"atom": "Co105", "spin": 0.93}], "other_minima": [{"uncorrected_energy_over_this_in_hse06_ev": 0.06, "unpaired_electrons": 3}, {"uncorrected_energy_over_this_in_hse06_ev": 0.35, "unpaired_electrons": 1}, {"uncorrected_energy_over_this_in_hse06_ev": 0.38, "unpaired_electrons": 3}, {"uncorrected_energy_over_this_in_hse06_ev": 0.61, "unpaired_electrons": 5}], "unpaired_electrons_tried_in_either_method": [1, 3, 5], "starts": {"HSE06": 5, "r²SCAN": 25}, "largest_force_ev_per_angstrom": 0.01, "relaxed_positions_of_atoms_that_moved_over_0.15_angstrom": {"O1": [6.68, -0.12, 4.03], "O2": [3.66, 2.31, 6.9], "O3": [4.03, 4.84, 0.14], "O4": [5.85, 5.36, 5.13], "O6": [4.53, 9.3, 4.6], "O8": [0.68, 1.12, 8.43], "O9": [0.96, 4.19, 7.47], "O11": [3.19, 2.84, 1.83], "O12": [9.73, 8.49, 9.26], "O13": [3.92, 9.79, 1.25], "O14": [8.36, 10.44, 9.35], "O16": [3.4, 5.65, 3.02], "O17": [3.57, 0.18, 8.72], "O18": [5.55, 1.09, 2.08], "O19": [4.86, 2.27, 10.85], "O20": [6.54, 5.06, 7.7], "O21": [6.29, 0.52, 9.14], "O22": [9.54, 0.23, 7.27], "O23": [9.74, 6.16, 5.44], "O25": [3.7, 6.88, 5.46], "O28": [6.83, 10.06, 12.58], "O29": [2.92, 3.46, 9.25], "O31": [8.21, 2.09, 8.88], "O33": [0.94, 9.83, 8.58], "O34": [7.5, 3.5, 5.57], "O35": [7.09, 9.85, 7.37], "O36": [0.11, 6.73, 10.33], "O39": [8.89, 1.09, 4.07], "O41": [5.88, 4.9, 2.27], "O44": [1.82, 1.71, 11.0], "O45": [2.13, 7.7, 9.16], "O48": [8.15, 6.62, 9.66], "O49": [4.96, 10.99, 6.39], "O50": [7.05, 1.4, 6.86], "O51": [6.97, 4.08, 10.3], "O53": [1.45, 4.55, 0.35], "O55": [5.68, 6.8, 11.07], "O57": [7.61, 1.11, 0.32], "O58": [3.05, 0.71, 3.86], "O59": [7.44, 2.65, 2.8], "O60": [0.37, 1.01, 5.46], "O62": [7.14, 8.88, 10.53], "O63": [5.1, 3.01, 4.14], "O64": [3.47, 8.88, 7.21], "O65": [8.08, 9.17, 4.97], "O66": [10.39, -0.14, -0.26], "O67": [5.26, 7.68, 2.08], "O68": [6.09, 7.34, 8.37], "O69": [3.93, 5.46, 7.66], "O70": [5.77, 2.82, 8.41], "O74": [9.07, 4.42, 7.82], "O75": [6.09, 7.92, 5.9], "Ta76": [8.43, 10.24, 11.3], "Ta77": [4.22, 1.9, 3.01], "Ta78": [6.61, 2.19, 10.29], "Ta79": [6.8, 4.14, 3.86], "Ta82": [2.85, 3.96, 7.4], "Ta83": [1.0, 0.32, 10.11], "Ta84": [7.89, 8.47, 8.61], "Ta88": [5.45, 8.81, 0.58], "Ta89": [11.12, 10.83, 7.17], "Ta90": [5.33, 6.36, 6.55], "Ta91": [6.56, 5.86, 9.62], "Ta92": [4.56, 5.95, 1.58], "Ta93": [7.49, 3.34, 7.43], "Ta95": [4.89, 1.12, 7.74], "Ta97": [7.49, 0.76, 2.61], "Ta98": [10.6, 4.74, 6.78], "Ta100": [9.54, 8.17, 5.45], "Ta103": [6.21, 9.77, 5.49], "Co105": [7.86, 0.43, 8.11]}}, {"charge": "−2", "unpaired_electrons": 4, "carriers": "on or beside the defect", "lowest_of_the_charges_tried_at_fermi_levels": "above 1.48 eV and below 2.38 eV", "formation_energy_in_r2scan_ev": 10.75, "correction_included_in_hse06_ev": 0.29, "bonds_of_the_added_Co": "O at 1.77, O at 1.89, O at 1.90, O at 1.97, O at 2.28 Å", "atoms_with_most_spin": [{"atom": "Co105", "spin": 3.16}, {"atom": "O31", "spin": 0.26, "from_the_added_atom_angstrom": 1.8, "bonds": "Co at 1.77, Ta at 1.90 Å"}, {"atom": "O35", "spin": 0.15, "from_the_added_atom_angstrom": 1.9, "bonds": "Co at 1.89, Ta at 2.00, Ta at 2.03 Å"}, {"atom": "O14", "spin": 0.14, "from_the_added_atom_angstrom": 1.9, "bonds": "Co at 1.90, Ta at 1.94, Ta at 2.16 Å"}], "other_minima": [{"uncorrected_energy_over_this_in_hse06_ev": 0.09, "unpaired_electrons": 0}, {"uncorrected_energy_over_this_in_hse06_ev": 0.22, "unpaired_electrons": 2}], "unpaired_electrons_tried_in_either_method": [0, 2, 4], "starts": {"HSE06": 3, "r²SCAN": 28}, "largest_force_ev_per_angstrom": 0.032, "relaxed_positions_of_atoms_that_moved_over_0.15_angstrom": {"O2": [3.48, 1.75, 6.9], "O3": [4.32, 4.94, -0.15], "O4": [5.92, 5.37, 5.06], "O6": [4.55, 9.26, 5.01], "O9": [0.74, 3.74, 7.28], "O12": [10.09, 8.1, 9.26], "O14": [8.89, 10.32, 9.38], "O17": [3.35, 0.25, 9.04], "O19": [4.65, 2.33, 10.33], "O20": [6.49, 4.98, 7.7], "O21": [6.32, 0.6, 9.34], "O22": [9.66, -0.27, 6.88], "O24": [9.79, 3.06, 5.99], "O25": [3.63, 6.67, 5.38], "O29": [2.69, 3.5, 9.09], "O30": [0.47, 6.33, 7.43], "O31": [8.37, 1.96, 8.15], "O33": [1.07, 9.81, 8.58], "O34": [7.31, 3.28, 5.39], "O36": [0.37, 6.58, 10.18], "O38": [0.93, 5.91, 2.79], "O40": [1.43, 7.37, 4.82], "O41": [5.92, 5.07, 2.16], "O43": [8.66, 7.71, 7.07], "O45": [2.34, 7.82, 9.53], "O48": [7.6, 6.66, 9.41], "O49": [4.59, 9.97, 7.58], "O50": [6.25, 0.37, 6.45], "O51": [6.87, 3.84, 10.17], "O53": [1.7, 4.69, 0.41], "O54": [2.54, 4.02, 5.26], "O62": [7.29, 8.99, 10.53], "O64": [2.61, 8.41, 7.22], "O66": [10.64, -0.17, -0.18], "O68": [4.85, 6.54, 8.63], "O69": [3.83, 4.78, 7.22], "O70": [5.89, 2.56, 7.73], "O72": [2.09, 10.0, 10.93], "O73": [10.99, 8.69, 6.74], "O74": [9.04, 4.66, 7.73], "O75": [5.89, 7.74, 6.61], "Ta80": [2.88, 3.33, -0.25], "Ta81": [2.76, 8.6, 5.35], "Ta82": [2.62, 3.41, 7.16], "Ta84": [8.29, 8.31, 8.82], "Ta87": [3.28, 9.4, 8.93], "Ta90": [5.13, 6.04, 6.61], "Ta91": [6.02, 5.65, 9.7], "Ta93": [7.6, 3.41, 7.2], "Ta95": [4.96, 0.9, 7.84], "Ta98": [10.63, 4.75, 6.75], "Ta99": [0.68, 7.76, 8.61], "Ta100": [9.55, 8.25, 5.48], "Ta102": [2.19, 5.62, 4.34], "Ta103": [6.15, 9.53, 6.03], "Co105": [8.14, 0.21, 8.03]}}, {"charge": "−3", "unpaired_electrons": 3, "carriers": "on or beside the defect", "lowest_of_the_charges_tried_at_fermi_levels": "above 2.38 eV", "formation_energy_in_r2scan_ev": 12.74, "correction_included_in_hse06_ev": 0.6, "bonds_of_the_added_Co": "O at 1.93, O at 1.96, O at 1.98, O at 1.99 Å", "atoms_with_most_spin": [{"atom": "Co105", "spin": 2.71}], "unpaired_electrons_tried_in_either_method": [1, 3], "starts": {"HSE06": 2, "r²SCAN": 21}, "largest_force_ev_per_angstrom": 0.009, "relaxed_positions_of_atoms_that_moved_over_0.15_angstrom": {"O2": [3.33, 1.74, 6.92], "O3": [4.29, 5.01, -0.07], "O4": [5.86, 5.31, 5.16], "O6": [4.51, 9.25, 5.03], "O9": [0.71, 3.79, 7.34], "O12": [10.04, 8.02, 9.23], "O14": [8.94, 10.24, 9.37], "O17": [3.28, 0.23, 9.04], "O18": [5.88, 1.63, 1.16], "O19": [4.7, 2.44, 10.37], "O20": [6.4, 5.03, 7.77], "O21": [6.11, 0.58, 9.34], "O22": [9.69, -0.03, 6.9], "O24": [9.9, 3.02, 5.97], "O25": [3.6, 6.69, 5.39], "O29": [2.67, 3.5, 9.12], "O30": [0.4, 6.35, 7.4], "O31": [8.02, 2.15, 8.67], "O33": [1.01, 9.79, 8.6], "O34": [7.33, 3.25, 5.55], "O36": [0.34, 6.55, 10.18], "O38": [0.92, 5.93, 2.79], "O40": [1.4, 7.38, 4.84], "O43": [8.61, 7.72, 7.03], "O45": [2.3, 7.78, 9.57], "O48": [7.54, 6.73, 9.4], "O49": [4.53, 9.91, 7.62], "O50": [6.02, 0.38, 6.35], "O51": [6.81, 3.96, 10.19], "O54": [2.51, 4.04, 5.29], "O59": [7.52, 2.81, 2.69], "O64": [2.53, 8.37, 7.25], "O66": [10.66, -0.15, -0.18], "O68": [4.8, 6.62, 8.67], "O69": [3.73, 4.84, 7.28], "O70": [5.68, 2.58, 7.74], "O73": [10.89, 8.79, 6.7], "O74": [8.98, 4.63, 7.69], "O75": [5.86, 7.74, 6.58], "Ta77": [4.56, 1.69, 2.7], "Ta78": [6.54, 2.08, 10.46], "Ta81": [2.73, 8.62, 5.38], "Ta82": [2.56, 3.44, 7.19], "Ta84": [8.25, 8.37, 8.79], "Ta87": [3.23, 9.36, 8.97], "Ta90": [5.04, 6.08, 6.64], "Ta91": [5.97, 5.73, 9.76], "Ta93": [7.4, 3.45, 7.39], "Ta95": [4.84, 0.86, 7.82], "Ta99": [0.64, 7.74, 8.62], "Ta102": [2.15, 5.64, 4.36], "Ta103": [6.14, 9.56, 6.05], "Co105": [8.16, 0.32, 8.08]}}, {"charge": "−4", "unpaired_electrons": 2, "carriers": "on or beside the defect", "formation_energy_in_r2scan_ev": 16.44, "correction_included_in_hse06_ev": 1.06, "bonds_of_the_added_Co": "O at 2.00, O at 2.06, O at 2.10, O at 2.20, O at 2.35 Å", "atoms_with_most_spin": [{"atom": "Co105", "spin": 2.26}, {"atom": "Ta93", "spin": -0.23, "from_the_added_atom_angstrom": 2.9, "bonds": "O at 1.93, O at 1.96, O at 2.00, O at 2.02, O at 2.04, O at 2.26 Å"}], "other_minima": [{"uncorrected_energy_over_this_in_hse06_ev": 0.14, "unpaired_electrons": 4, "carriers": "some trapped elsewhere in the film"}], "unpaired_electrons_tried_in_either_method": [0, 2, 4], "starts": {"HSE06": 2, "r²SCAN": 23}, "largest_force_ev_per_angstrom": 0.047, "relaxed_positions_of_atoms_that_moved_over_0.15_angstrom": {"O2": [3.36, 1.66, 6.88], "O3": [4.24, 5.01, -0.12], "O4": [5.88, 5.37, 4.99], "O6": [4.49, 9.14, 5.02], "O9": [0.7, 3.76, 7.26], "O11": [3.47, 2.66, 1.43], "O12": [10.06, 8.09, 9.22], "O14": [8.88, 10.33, 9.35], "O17": [3.29, 0.24, 9.03], "O18": [5.86, 1.61, 1.1], "O19": [4.73, 2.5, 10.23], "O20": [6.53, 4.88, 7.66], "O21": [6.12, 0.59, 9.32], "O22": [9.69, -0.08, 6.87], "O24": [9.66, 2.99, 6.15], "O25": [3.54, 6.59, 5.49], "O26": [0.25, 4.87, 4.83], "O29": [2.63, 3.55, 9.03], "O30": [0.43, 6.36, 7.42], "O31": [8.04, 2.26, 8.88], "O33": [1.01, 9.82, 8.6], "O34": [7.31, 3.29, 5.37], "O36": [0.35, 6.59, 10.19], "O38": [0.92, 5.86, 2.79], "O40": [1.39, 7.35, 4.79], "O41": [5.92, 5.07, 2.16], "O43": [8.66, 7.74, 7.02], "O45": [2.3, 7.83, 9.57], "O48": [7.52, 6.77, 9.29], "O49": [4.54, 9.88, 7.59], "O50": [6.04, 0.28, 6.25], "O51": [6.81, 4.01, 10.33], "O53": [1.69, 4.69, 0.38], "O54": [2.47, 3.96, 5.22], "O58": [3.04, 0.87, 3.51], "O63": [5.05, 3.04, 3.68], "O64": [2.48, 8.39, 7.25], "O66": [10.66, -0.13, -0.2], "O68": [4.76, 6.4, 8.59], "O69": [3.94, 4.53, 7.1], "O70": [5.89, 2.45, 7.54], "O72": [2.08, 10.02, 10.95], "O73": [10.94, 8.76, 6.7], "O74": [9.06, 4.67, 7.81], "O75": [5.88, 7.65, 6.59], "Ta77": [4.54, 1.69, 2.62], "Ta78": [6.6, 2.11, 10.42], "Ta80": [2.97, 3.38, -0.33], "Ta81": [2.71, 8.58, 5.38], "Ta82": [2.57, 3.34, 7.12], "Ta84": [8.26, 8.46, 8.76], "Ta87": [3.25, 9.41, 8.94], "Ta90": [5.16, 5.92, 6.61], "Ta91": [6.05, 5.7, 9.69], "Ta93": [7.72, 3.3, 7.25], "Ta95": [4.94, 0.85, 7.75], "Ta98": [10.6, 4.79, 6.77], "Ta99": [0.66, 7.79, 8.62], "Ta102": [2.17, 5.59, 4.35], "Ta103": [6.15, 9.45, 6.02]}}]}